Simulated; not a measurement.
{"fragment": "Ir(C2H4)", "formula": "IrC2H4", "covered_by": "Zn*, 10 in the cell, or 9.7 a nm²", "face": "Ir(111)", "about": "Part of a network of reactions for the thermal atomic layer deposition of Ir on itself. The slab was cut from the crystal at rev-vdW-DF2's lattice (a = 3.859 Å), and is 11.1 Å thick, with its lowest 67% of atoms held. In rev-vdW-DF2's tests of this slab with Cl, CO and an adatom, a finer k-mesh than the energies' moved an energy of adsorption by up to 0.02 eV (1.0%), a wider cell (where the site was the same) by 0.05 eV (2.3%), and more held layers by 0.06 eV (2.9%), where the percentages are of those energies' mean size.", "method": "Plane-wave PAW DFT in our DFT code. rev-vdW-DF2 made the structures and vibrations, from starts that learned potentials proposed, and r²SCAN+rVV10, optB88-vdW and RPBE are single points on those structures. optB88-vdW is close kin to rev-vdW-DF2, so their agreement shows little. RPBE has no dispersion, so it binds large fragments too weakly, to the slab and to each other. A star marks what is adsorbed. Energies are electronic, with no zero-point energy unless they say so. PET-MAD ran with D3 dispersion. The slab is Ir96, with its lowest 64 atoms held, in a cell of 1.03 nm² by 30 Å, with a dipole correction. Its k-mesh is 2×2 shifted for structures and 3×3 shifted for energies, which are extrapolated from a Gaussian smearing of 0.2 eV. Each energy had a search for lower electronic states. rev-vdW-DF2's also tested for a magnet, and the other methods have spin only where it found one. In a bond or a structure the slab's atoms are marked (s) and the layer's (l), and z is from the slab's highest atom under the layer alone. Atoms count as bonded within 1.22 times the sum of their covalent radii plus 0.1 Å, and hollows of different stacking aren't told apart. Wavenumbers are with the slab held still, so by the reduced mass the stretch of a bond to one of its atoms is too low, by up to about half where that atom is much the lighter. The layer is held still too, so the stretch of a heavy atom's bond to one of its light atoms can be several times too low. The layer serves as the surface. Its atoms stay near their places in the lowest arrangement found in which all touch the slab, and none of the slab's moves by over about 1.8 Å. Each energy is taken against that layer alone. Whatever the equation names is added to the whole layer. Whether such a layer would form, or last at a process's temperature, isn't tested here.", "the_layer_alone_in_rev-vdW-DF2": {"copies_by_their_bonds": {"Zn to 3 Ir": 10}, "contacts_of_bonding_length_between_copies": {"Zn–Zn": 21}}, "known_errors": ["Against 9 binding energies of H, O and small molecules on Ru, Rh and Ir, derived from measurements, the mean absolute error was 0.33 eV (29% of the mean size) in rev-vdW-DF2, 0.49 (43%) in r²SCAN+rVV10, 0.33 (29%) in optB88-vdW and 0.29 (25%) in RPBE. In rev-vdW-DF2, all of them were too strong. RPBE's error is mostly that of NH₃ and two alkanes, which it binds too weakly or not at all. In rev-vdW-DF2, 7 differences between them of over 0.2 eV (0.61 on average) were 25% off, and 100% had the right sign. So rev-vdW-DF2 missed our pass mark (0.2 eV and 25%, with differences under 50% off and 85% right in sign). Trends between faces are barely tested. No measured case had a halogen, a precursor or a large ligand, or was on Mo or a compound.", "In all 26 whole reactions that were checked against tabulated enthalpies (of metal halides, carbonyls and RuO₄), all four methods put the way from the gaseous precursor to the film too far uphill, by a mean 1.6 to 1.9 eV a molecule (47% to 57% of the mean size). Their spread doesn't show this error, and how it's shared among the steps is unknown.", "That check is of clean faces. Among spectators only two values were checked, water's binding among O on Ru and CO's barrier to burning among O on Rh (with 0.44 of a layer, against the measured 0.5), and the mean absolute error was 0.18 eV (20% of the mean size) in rev-vdW-DF2, 0.33 (37%) in r²SCAN+rVV10, 0.18 (21%) in optB88-vdW and 0.27 (30%) in RPBE. These are too few for a pass.", "A lower arrangement may exist. A fragment that is no step's reactant has seldom had such a start.", "Of 161 random states and tops on covered faces, a search twice as long from another seed found one lower by over 0.1 eV for 29 (18%), by 1.12 eV at most, and only a higher one for 25. It found one for 1 of the 2 that had none.", "In 14 random cases with no spin in the narrower cells, VASP's r²SCAN+rVV10 gave the saddles' heights over their two ends within 0.008 eV of this program's on average (1.0% of their mean size), and 0.04 eV at worst."], "search": "The learned potential PET-MAD relaxed 112 starts, and then 64 changes to the lowest. Another learned potential relaxed the lowest again, with more starts. DFT relaxed 4 of the proposed structures.", "reaction": "Ir(solid) + 2 CH4(g) → Ir(C2H4)* + 2 H2(g)", "its_energy_eV": {"covered": {"rev-vdW-DF2": 1.25, "r²SCAN+rVV10": 1.28, "optB88-vdW": 1.19, "RPBE": 1.86, "range": "0.67 eV, 48% of their mean size (0.09 eV without RPBE)", "signs": "agree"}, "clean": {"rev-vdW-DF2": 2.12, "r²SCAN+rVV10": 2.2, "optB88-vdW": 2.04, "RPBE": 2.49}}, "rise_from_the_clean_face_eV": {"rev-vdW-DF2": -0.87, "r²SCAN+rVV10": -0.92, "optB88-vdW": -0.85, "RPBE": -0.63, "range": "0.29 eV, 35% of their mean size (0.07 eV without RPBE)", "signs": "agree"}, "in_rev-vdW-DF2": {"bonded": "Ir to 3 Ir and 4 Zn", "bonded_on_the_clean_face": "Ir to 3 Ir", "bonds_to_the_slab_Å": {"Ir1–Zn(l)": [2.62, 2.62, 2.64, 2.64], "Ir1–Ir(s)": [2.7, 2.7, 2.82]}, "own_bonds_Å": {"Ir1–C2": 2.15, "C2–H3": 1.09, "C2–H4": 1.09, "Ir1–C5": 2.18, "C2–C5": 1.42, "C5–H6": 1.09, "C5–H7": 1.09}, "bader_charge_e": -0.35, "bader_charges_e": {"Ir1": -0.23, "C2": -0.1, "H3": 0.02, "H4": 0.02, "C5": -0.11, "H6": 0.02, "H7": 0.02}, "work_function_eV": {"the_layer_alone": 4.64, "with_it": 4.52}, "wavenumbers_cm-1": "58 95 104 114 127 133 393 475 681 785 851 928 944 1173 1182 1414 1472 3012 3037 3081 3112", "structure_Å": "Ir1 0.00 0.00 2.20; C2 0.00 1.53 3.72; H3 0.92 2.11 3.68; H4 -0.91 2.13 3.66; C5 -0.02 0.26 4.37; H6 0.89 -0.13 4.83; H7 -0.94 -0.11 4.82; Ir(s) -1.35 -0.62 -0.06; Ir(s) 0.00 1.75 -0.01; Ir(s) 1.35 -0.62 -0.05; Zn(l) 2.63 0.24 2.11; Zn(l) -2.63 0.24 2.11; Zn(l) -1.39 -2.21 2.12; Zn(l) 1.40 -2.21 2.12"}, "run_times": ["a search for a fragment's layers with the learned potential PET-MAD (118 atoms): 1,803 s on 16 vCPUs (AMD EPYC).", "anneals by molecular dynamics, and relaxations with a learned potential, and not DFT (106 atoms): 132 s on one shared H100.", "relaxations with a learned potential, and not DFT, 2 runs (106 to 113 atoms): 1 to 20 s each on one shared H100.", "rev-vdW-DF2 relaxation of a slab in our DFT code, 8 runs (106 to 113 atoms): 66 to 293 s each on 16 vCPUs (AMD EPYC).", "rev-vdW-DF2 single point on a slab in our DFT code, with a search for lower electronic states, 4 runs (106 to 113 atoms): 44 to 1,115 s each on 16 vCPUs (AMD EPYC, Intel Xeon).", "a search for a fragment's poses with the learned potential PET-MAD (113 atoms): 1,134 s on 16 vCPUs (AMD EPYC).", "r²SCAN+rVV10 single point on a slab in our DFT code, with a search for lower electronic states, 2 runs (106 to 113 atoms): 250 to 365 s each on 16 vCPUs (AMD EPYC).", "optB88-vdW single point on a slab in our DFT code, with a search for lower electronic states, 2 runs (106 to 113 atoms): 206 to 213 s each on 16 vCPUs (Intel Xeon).", "RPBE single point on a slab in our DFT code, with a search for lower electronic states, 2 runs (106 to 113 atoms): 61 to 88 s each on 16 vCPUs (AMD EPYC).", "rev-vdW-DF2 force constants of an adsorbate by finite differences in our DFT code, 2 runs (113 atoms): 538 to 972 s each on 16 vCPUs (AMD EPYC, Intel Xeon)."]}